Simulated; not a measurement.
{"formula": "Sc2S3", "space_group": "Fddd", "property": "Seebeck coefficient against doping and temperature", "of": {"carriers": "electrons"}, "method": {"name": "Boltzmann equation at a constant relaxation time, on r²SCAN's bands with spin–orbit coupling", "program": "The DFT code and BoltzTraP2 26.3.1", "known_error": "In our only tests with gaps over 1 eV in r²SCAN, on three oxides and TiCoSb, whose gaps reach 2.2 eV, it fell short of all 14 measured coefficients, typically by a third. Our checks add no k-points between the lines that a note describes, so a value can occasionally be off by several times what they show, above all where many bands cross near an edge, as in a supercell."}, "notes": ["Each mass is that of one parabolic band with as many electrons and the same conductivity or Seebeck coefficient.", "The values without an axis are for grains of all orientations side by side.", "While one sign of carrier conducts, the coefficient depends on how the relaxation time changes with energy, and not on its length. The second set of values has scattering in proportion to the density of states, which in doped crystals missed measurements by more, nearly always falling short, and sometimes had the wrong sign.", "The highest power factor is sought among the dopings of 10¹⁷ to 10²¹ per cm³ that give the coefficient the carriers' own sign, and leave the Fermi level within 0.5 eV of the gap.", "Doping only moves the Fermi level in the static crystal's bands, which is crude at 10²¹ per cm³. Phonon drag and polarons are left out, and whether the crystal can be so doped or so heated isn't calculated.", "The remaining notes are on the crystal's structure and ground state.", "The gap in r²SCAN is typically 20 to 30% too narrow, by our tests."], "values": {"net_doping_per_cm3": [1e+18, 1e+19, 1e+20, 1e+21], "seebeck_coefficient_microvolt_per_K": {"300 K": [-522, -327, -151, -36], "600 K": [-618, -420, -229, -72], "900 K": [-668, -472, -277, -104]}, "seebeck_coefficient_with_scattering_by_density_of_states_microvolt_per_K": {"300 K": [-458, -264, -102, -23], "600 K": [-559, -362, -177, -43], "900 K": [-614, -417, -225, -64]}, "seebeck_coefficient_by_axis_microvolt_per_K": {"a": {"300 K": [-532, -336, -159, -41], "600 K": [-628, -431, -239, -79], "900 K": [-678, -482, -286, -110]}, "b": {"300 K": [-512, -317, -144, -32], "600 K": [-611, -413, -223, -65], "900 K": [-661, -464, -270, -97]}, "c": {"300 K": [-526, -330, -151, -35], "600 K": [-615, -417, -225, -73], "900 K": [-664, -468, -273, -106]}}, "conductivity_over_relaxation_time_1e18_per_ohm_m_s": {"300 K": [0.054, 0.54, 5.2, 43], "600 K": [0.05, 0.5, 4.9, 41], "900 K": [0.046, 0.46, 4.6, 39]}, "conductivity_over_relaxation_time_by_axis_1e18_per_ohm_m_s": {"a": {"300 K": [0.051, 0.52, 5.3, 50], "600 K": [0.052, 0.52, 5.2, 48], "900 K": [0.051, 0.5, 5.0, 46]}, "b": {"300 K": [0.065, 0.65, 6.0, 46], "600 K": [0.057, 0.57, 5.5, 43], "900 K": [0.051, 0.51, 5.0, 40]}, "c": {"300 K": [0.045, 0.45, 4.5, 33], "600 K": [0.042, 0.41, 4.1, 32], "900 K": [0.038, 0.38, 3.7, 31]}}, "undoped_seebeck_coefficient_microvolt_per_K": {"600 K": -306, "900 K": -226}, "undoped_seebeck_coefficient_with_scattering_by_density_of_states_microvolt_per_K": {"600 K": -284, "900 K": -253}, "undoped_seebeck_coefficient_by_axis_microvolt_per_K": {"a": {"600 K": -340, "900 K": -270}, "b": {"600 K": -338, "900 K": -222}, "c": {"600 K": -227, "900 K": -177}}, "undoped_conductivity_over_relaxation_time_1e18_per_ohm_m_s": {"600 K": 1.7e-05, "900 K": 0.0026}, "undoped_conductivity_over_relaxation_time_by_axis_1e18_per_ohm_m_s": {"a": {"600 K": 1.8e-05, "900 K": 0.0027}, "b": {"600 K": 1.9e-05, "900 K": 0.0028}, "c": {"600 K": 1.5e-05, "900 K": 0.0022}}, "undoped_carriers_of_each_sign_per_cm3": {"600 K": 210000000000000.0, "900 K": 3.4e+16}, "fermi_level_above_the_conduction_band_bottom_eV": {"300 K": [-0.09, -0.03, 0.05, 0.25], "600 K": [-0.24, -0.12, 0.02, 0.25], "900 K": [-0.41, -0.23, -0.04, 0.23]}, "conductivity_mass_in_electron_masses": {"300 K": [0.52, 0.52, 0.54, 0.66], "600 K": [0.56, 0.56, 0.57, 0.68], "900 K": [0.61, 0.61, 0.62, 0.72]}, "seebeck_mass_in_electron_masses": {"300 K": [1.3, 1.3, 1.3, 1.2], "600 K": [1.3, 1.3, 1.3, 1.2], "900 K": [1.3, 1.3, 1.3, 1.3]}, "highest_power_factor_over_relaxation_time_1e10_W_per_m_K2_s": {"300 K": 12, "600 K": 30, "900 K": 48}, "doping_at_that_power_factor_per_cm3": {"300 K": 1e+20, "600 K": 3e+20, "900 K": 4e+20}, "seebeck_coefficient_at_that_power_factor_microvolt_per_K": {"300 K": -129, "600 K": -148, "900 K": -159}, "gap_of_these_bands_eV": 1.35}, "structure": {"origin_choice": 2, "cell": {"a": 7.413, "b": 10.42, "c": 22.12}, "sites": [["Sc", "16g", 0.125, 0.125, 0.0414], ["Sc", "16g", 0.125, 0.125, 0.3774], ["S", "16e", 0.3653, 0.125, 0.125], ["S", "32h", 0.1166, 0.3702, 0.2056]], "relaxed_in": "r²SCAN", "starting_structure": "a calculated one from the Materials Project"}, "ground_state": {"method": "r²SCAN", "program": "dft", "energy_above_hull_meV_per_atom": 0, "magnetic_order": "none"}, "notes_on_the_results": {"notes": ["The bands have a gap of 1.35 eV, against a gap of 1.38 eV without spin–orbit coupling.", "Within 0.3 eV of their bottom, the conduction bands have minima at the zone-boundary point k = (0, 1, 0) (one valley, shared by 2 bands) and at Γ (one valley, 0.03 eV higher). Here k is in the reciprocal axes of the conventional cell. Valleys with a barrier of under 15 meV between them count as one. Where two bands cross, the interpolation can make the crossing look like a valley.", "The sums count the calculated bands' states within 1.2 eV of the band edges, with BoltzTraP2's limit on the Fermi function's argument (fd._FD_XMAX) set to 60. For the second set, our script finds the mean squared velocity at each energy in bins of 0.005 meV, on up to eight randomly shifted k-meshes.", "BoltzTraP2 interpolated the bands from 828 k-points that symmetry leaves distinct, and misses further points near the edges by about 1 meV. The crystal's lattice planes lie up to 11.1 Å apart, so each k-point near a band edge was put on a line of 16 across the zone, at right angles to those planes. As a check, the sums were repeated with lines of half as many, and with a Fourier series that is smoother from one line to the next, each time with other random shifts. That changes the given tables of Seebeck coefficients and conductivities by 2% or less, with a coefficient's size taken as at least 86 μV/K and at most 500.", "The undoped values hang on the gap, and the coefficient above all on the assumption that electrons and holes have the same relaxation time. At 600 and 900 K they hold only for a perfect crystal, since a real one's defects can outnumber so few carriers. At 300 K so few carriers cross the gap that they aren't given."]}, "run_times": {"this_property": ["r²SCAN+SOC single point with band energies, 6 runs (20 atoms, 24 k-points): from 70 s (bands at 26 k-points) to 15 min (bands at 206 k-points) on 16 vCPUs, summing to 54 min.", "BoltzTraP2, band interpolation and Boltzmann transport, 3 runs (20 atoms, 14 bands): from 10 s (436 irreducible k-points) to 18 s (828 irreducible k-points) on 4 vCPUs (AMD EPYC), summing to 41 s.", "BoltzTraP2, band interpolation and search for valleys (20 atoms, 14 bands, 216 irreducible k-points): 2 s on 4 vCPUs (AMD EPYC).", "Together these used 14 vCPU-hours."]}}